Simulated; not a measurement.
{"formula": "Ti2TeSe3", "space_group": "Pm", "property": "optical response and colour of a metal", "method": {"name": "r²SCAN+rVV10", "program": "dft", "known_error": "In our tests on 21 metals, its reflectance near 633 nm missed the measured one by 4 percentage points in the median, but by 19 to 28 in copper, TiN and AuAl₂, and in an earlier test by 38 in VN."}, "notes": ["The spectrum is that of independent particles, without local fields or spin–orbit coupling. The free electrons' damping isn't calculated, but taken as 0.1 eV. The transitions between bands are smeared by 0.1 eV, and their lifetimes, which would smooth peaks and dips, are left out.", "A reflectance is a flat surface's at normal incidence, and the colour is that of its mirror reflection in daylight. They and ε are means over polarisations. The film is free-standing and has that mean ε, and the sunlight is AM1.5G. The sphere is far smaller than the wavelength, and a value for a range is a mean over photon energy. The dip is the lowest clear local minimum from 390 to 750 nm, and its place is only rough.", "Local fields would change ε most for light polarised perpendicular to its layers.", "The lowest plasmon is taken as the first energy at which ε₁ rises through zero with an ε₂ under 2, or under 5 if that zero is sharp. The strongest peak of energy loss can lie far higher."], "values": {"unscreened_plasma_energy_of_free_electrons_eV": 1.65, "least_unscreened_plasma_energy_over_polarisations_eV": 0.64, "polarisation_of_plasmon_and_onset": "in the direction in which the crystal conducts best", "lowest_plasmon_eV": 6.79, "interband_onset_eV": null, "reflectance_percent": {"450 nm": 32, "550 nm": 31, "633 nm": 42, "650 nm": 44}, "permittivity_at_633_nm": {"ε1": 1.4, "ε2": 9.0}, "dip_in_reflectance": {"wavelength_nm": 520, "reflectance_percent": 30}, "interband_ε2": {"0.5 eV": 9.3, "0.75 eV": 19, "1 eV": 17, "1.25 eV": 21, "1.5 eV": 20, "2 eV": 8.4, "3 eV": 7.7, "5 eV": 6.3}, "colour_CIELAB": {"L*": 65, "a*": 9, "b*": 2, "C*": 9}, "sunlight_absorbed_by_an_opaque_piece_percent": 57, "daylight_through_a_10_nm_film_percent": 50, "width_of_hyperbolic_range_eV": 0.0, "absorption_of_a_small_sphere_in_water_um2_per_um3": {"400 to 700 nm": 15, "700 to 1350 nm": 5.3}, "mean_interband_ε2_from_800_to_2500_nm": 18}, "structure": {"cell": {"a": 6.242, "b": 3.584, "c": 6.321, "beta": 89.86}, "sites": [["Ti", "1a", 0, 0, 0], ["Ti", "1b", 0.4856, 0.5, 0.0051], ["Te", "1a", 0.6609, 0, 0.7164], ["Se", "1a", 0.3255, 0, 0.2386], ["Se", "1b", 0.1596, 0.5, 0.7578], ["Se", "1b", 0.8238, 0.5, 0.2288]], "relaxed_in": "r²SCAN+rVV10", "starting_structure": "a calculated one from the Open Quantum Materials Database"}, "ground_state": {"method": "r²SCAN+rVV10", "program": "dft", "energy_above_hull_meV_per_atom": 4, "magnetic_order": "none"}, "notes_on_the_results": {"notes": ["The free electrons' plasma energy is 1.65 eV (2.0 along b, 1.9 along a and 0.6 along c). The plasmon is given for light polarised in the direction in which the crystal conducts best. That polarisation's ε₁ first rises through zero at 0.49 eV, but with an ε₂ of 24 that is too damped to count as a plasmon. The lowest zero that is sharp, or has little loss, is the plasmon at 6.79 eV.", "Up to 8 eV, the mean ε₂ of the transitions between bands has local peaks of 21 at 1.4 eV and 12 at 3.8 eV. For light polarised in the direction in which the crystal conducts best, the ε₂ of the transitions between bands is already over 1 at 0.3 eV, the lowest energy that is looked at, so no onset is given. A clear window, in which it stays under 1 just above the plasmon, is looked for only where the plasmon lies under 5 eV.", "At 633 nm, by axis, ε is −2.5 + 9.2i along a, −2.1 + 11i along b and 8.7 + 6.5i along c. Depending on the polarisation, the reflectance runs from 31 to 49%, a contrast of 18 points.", "Between 0.5 and 5 eV, a small sphere of it in water absorbs with its most prominent peak at 2.10 eV, where its cross-section for each volume is 19 μm² per μm³ and ε is −0.20 + 7.2i for the polarisation that absorbs most. By 5 eV that cross-section has risen further, to 80. The sphere's plasmon needs ε₁ near −3.5 and a small ε₂.", "From 5.18 eV to 5.92 eV, ε₁ is negative for one polarisation and positive for another, and that is the widest of several such stretches. But to count as hyperbolic it has to be larger in size than ε₂ in both, and no such range is 0.05 eV wide. Within that stretch it comes nearest at 5.40 eV, where ε is −1.7 + 5.0i along b and 0.98 + 5.8i at 3° from c."]}, "run_times": {"this_property": ["r²SCAN+rVV10 single point with independent-particle optics (6 atoms, 400 k-points, 200-point k-mesh for the optics, 95 bands, k·p interpolation between the k-points): 78 s on 4 vCPUs (AMD EPYC)."]}}